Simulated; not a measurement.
{"material": "amorphous C₉₃H₇ at 2.408 g/cm³", "nominal_atomic_percent": {"C": 93.0, "H": 7.0}, "how_its_cells_were_made": "Learned potentials (NEPs) cooled 6 melts of about 106 atoms (starting temperature 4000 K) at 140 to 560 K/ps, at the stated density. Of several coolings of each, the amorphous one of lowest energy was annealed by the learned potential PET-MAD. The amorphous ones were 5 from NEP89. VASP, in r²SCAN+rVV10 without spin, then relaxed each glass's atoms at 0 K. Springs hindered gas molecules from forming while it was hot. The density is an input. So fast a quench leaves far more dangling bonds than a real film has, and the composition may really crystallise or unmix.", "remarks": ["Some of these results are doubtful; see the notes after them."], "cell": "Number 4 of 5. One cell's values scatter about the glass's.", "atoms_in_the_cell": {"C": 100, "H": 8}, "structure": {"method": "A learned potential's quench, last relaxed in r²SCAN+rVV10 by our DFT code.", "cubic_cell_side_angstrom": 9.412, "positions_angstrom": {"C": [[0.15, 8.69, 2.34], [0.84, 7.57, 1.78], [9.15, 7.52, 4.32], [8.52, 2.83, 3.94], [8.57, 4.32, 7.47], [4.33, 7.79, 8.36], [1.62, 3.94, 7.7], [9.35, 1.58, 2.0], [3.84, 7.18, 2.82], [8.67, 9.4, 6.94], [9.35, 2.66, 9.18], [0.19, 8.79, 3.75], [1.9, 9.11, 0.23], [2.79, 5.34, 5.97], [3.13, 0.34, 6.98], [6.0, 0.49, 9.21], [6.75, 1.62, 5.76], [7.86, 6.35, 6.26], [2.04, 2.13, 1.17], [3.26, 6.3, 3.82], [4.69, 6.62, 1.89], [3.72, 5.35, 8.31], [4.18, 1.92, 8.28], [7.96, 8.48, 9.21], [2.58, 2.66, 2.53], [6.23, 2.39, 4.68], [3.25, 4.87, 3.62], [2.17, 7.8, 5.81], [3.98, 5.05, 6.9], [4.87, 4.2, 6.3], [6.71, 0.23, 5.55], [1.6, 2.28, 5.72], [1.12, 7.55, 6.68], [2.09, 2.62, 6.99], [3.86, 4.13, 9.35], [2.33, 0.61, 1.15], [1.56, 3.44, 4.73], [0.72, 6.17, 6.94], [1.79, 5.38, 0.41], [1.06, 5.16, 1.61], [7.83, 8.9, 5.99], [0.18, 3.7, 8.18], [8.79, 5.7, 7.0], [3.41, 6.71, 8.66], [6.67, 8.66, 8.95], [4.8, 2.42, 4.67], [9.38, 6.34, 3.62], [2.91, 4.2, 4.9], [6.35, 4.84, 2.31], [1.62, 5.17, 6.81], [3.33, 1.49, 3.03], [0.52, 2.65, 1.16], [4.24, 1.32, 4.0], [2.79, 6.65, 5.15], [0.23, 1.87, 3.41], [4.69, 9.32, 4.02], [0.46, 8.69, 7.44], [5.14, 5.23, 1.83], [0.73, 6.31, 2.38], [6.6, 5.75, 6.1], [2.25, 6.68, 0.08], [3.34, 4.0, 2.48], [8.96, 0.18, 0.06], [8.56, 4.0, 2.91], [2.35, 9.31, 5.92], [7.35, 3.63, 7.08], [7.97, 7.57, 5.33], [7.06, 2.77, 3.67], [3.01, 1.69, 7.48], [0.52, 3.85, 2.15], [1.71, 7.76, 0.71], [8.34, 5.38, 3.39], [6.58, 7.57, 4.54], [6.31, 4.41, 6.58], [3.11, 0.27, 2.33], [4.21, 3.5, 5.25], [8.79, 1.49, 8.79], [5.59, 7.43, 1.06], [7.15, 5.87, 2.93], [0.81, 9.18, 8.68], [4.92, 0.72, 8.36], [6.19, 0.97, 1.1], [0.6, 0.65, 4.23], [1.51, 0.9, 5.3], [7.11, 3.61, 2.51], [6.46, 8.08, 2.03], [7.47, 2.17, 6.83], [9.21, 0.35, 1.51], [5.86, 6.44, 5.19], [6.58, 0.08, 2.09], [4.66, 3.04, 8.89], [1.31, 2.99, 3.3], [2.51, 4.47, 8.85], [6.79, 7.25, 3.1], [4.09, 4.37, 1.38], [3.83, 8.66, 3.0], [5.59, 7.7, 9.13], [4.16, 9.07, 7.78], [5.84, 8.89, 4.71], [8.33, 1.27, 7.46]], "H": [[8.72, 3.08, 4.97], [6.01, 1.99, 1.41], [5.7, 3.06, 9.22], [8.38, 7.48, 9.23], [4.92, 6.12, 4.81], [6.93, 0.5, 3.02], [2.53, 2.57, 0.33], [0.82, 4.19, 5.01]]}}, "density": {"method": "It's an input.", "g_per_cm3": 2.41}, "pressure": {"method": "The static pressure at that density, in r²SCAN+rVV10 by our DFT code.", "known_error": "It was within 1.5 GPa of VASP's in 19 films. It depends on the quench, and isn't a prediction of a deposited film's stress.", "gpa": 4.8}, "thermal_conductivity": {"method": "Calculated by the harmonic theory of Allen and Feldman, in r²SCAN+rVV10 without spin, by our plane-wave PAW DFT code. That relaxed the cell's atoms again at its volume, to 0.003 eV/Å, and found its force constants by perturbation theory, at 500 eV and the k-point (¼, ¼, ¼). They were interpolated to 4×4×4 wavevectors. The long-ranged forces of the Born charges are left out in this cell, where the filled and empty levels at that k-point, which may be a defect's, lie within 0.5 eV, and the levels there are smeared by 0.05 eV. A mode's diffusivity sums its couplings to the others by the heat flux, and we gave that sum's delta function a Gaussian's standard deviation of 2.6 meV, which is four spacings of the lower half of the modes. The modes have Bose–Einstein statistics, and the structure is frozen at every temperature. Anharmonicity, the long free paths of sound waves, any electrons' heat and a film's interfaces are left out.", "known_error": "It failed its check, and can read far too low. For 17 films of silicon nitride, silicon and carbon at room temperature, it gave a median 0.7 of the measured value, and 0.4 to 1.0 for eight in ten. It told them apart no better than one constant does. Hydrogenated silicon came out at a third of the measured value, and a bulk diamond-like carbon at under a tenth. Three carbon films read 0.8 to 1.5 at room temperature, and 0.4 to 0.9 at 100 K.", "cautions": ["Some of these results are doubtful; see the notes after them."], "at_300_k_w_per_m_k": 1.77, "along_x_y_and_z_at_300_k_w_per_m_k": [1.45, 2.32, 1.54], "by_temperature_w_per_m_k": {"100 K": 0.429, "150 K": 0.786, "200 K": 1.15, "250 K": 1.48, "300 K": 1.77, "400 K": 2.21, "500 K": 2.51, "600 K": 2.72}, "notes_on_the_results": {"cautions": ["In this cell, halving or doubling the Gaussian changes the value at 100 K by 24%."]}}, "notes_on_the_results": {"remarks": ["1 of the 6 melts ended with crystallites or stacked layers, and is left out."]}, "run_times": ["r²SCAN+rVV10 relaxation, perturbation theory and Allen–Feldman sums in our DFT code (108 atoms): 462 s on 16 vCPUs (Intel Xeon)."]}